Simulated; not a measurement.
{"step": "CH3CHCH* → CH2CHCH* + H*", "face": "CoSi₂(111)", "about": "Part of a network of reactions for the thermal atomic layer deposition of CoSi2 on itself. The slab was cut from the crystal at rev-vdW-DF2's lattice (a = 5.349 Å), and is 10.7 Å thick, with its lowest 50% of atoms held and Si outermost. In rev-vdW-DF2 it had the lowest surface energy of 18 endings of 9 low-index faces that aren't polar, each in its smallest cell, at chemical potentials midway between those of the film's equilibria with its two neighbouring solids. In rev-vdW-DF2's tests of this slab with Cl, CO and an adatom, a finer k-mesh than the energies' moved an energy of adsorption by up to 0.02 eV (1.6%), a wider cell (where the site was the same) by 0.01 eV (1.2%), and more held layers by 0.09 eV (7.5%), where the percentages are of those energies' mean size.", "method": "Plane-wave PAW DFT in our DFT code. rev-vdW-DF2 made the structures and vibrations, from starts that learned potentials proposed, and r²SCAN+rVV10, optB88-vdW and RPBE are single points on those structures. optB88-vdW is close kin to rev-vdW-DF2, so their agreement shows little, and RPBE has no dispersion, so it binds large fragments too weakly. A star marks what is adsorbed. Each fragment is alone in its cell on a clean face, where a film that grows is crowded and rough. Energies are electronic, with no zero-point energy unless they say so. The slab is Co36Si72, with its lowest 54 atoms held, in a cell of 1.12 nm² by 27.5 Å, with a dipole correction. Its k-mesh is 2×2 shifted for structures and 3×3 shifted for energies, which are extrapolated from a Gaussian smearing of 0.2 eV. Each energy had a search for lower electronic states. rev-vdW-DF2's also tested for a magnet, and the other methods have spin only where it found one. Wavenumbers are with the slab held still, so by the reduced mass the stretch of a bond to one of its atoms is too low, by up to about half where that atom is much the lighter. Reactants and products are each at their lowest found, and apart, from runs that aren't among those timed here. Atoms count as bonded within 1.22 times the sum of their covalent radii plus 0.1 Å, and hollows of different stacking aren't told apart.", "search": "The learned potential PET-MAD began 18 scans and 40 guesses with the bonds half made, and refined the lowest, which it also tried at 24 other places. Another learned potential climbed from 32 copies of the lowest tops. DFT tried 3 of the lowest paths, and a lower one may exist. Moves between sites and conformers are taken to be faster than the step. One calculator jumped between all these structures, which is the likely cause of any warning on its trajectory's energy.", "known_errors": ["Against 15 barriers of small molecules on Ru, Rh, Ir and NiAl, derived from measurements (three are those of functionals that match molecular beams, one of them RPBE), the mean absolute error was 0.41 eV (46% of the mean size) in rev-vdW-DF2, 0.50 (55%) in r²SCAN+rVV10, 0.35 (39%) in optB88-vdW and 0.16 (18%) in RPBE. On average rev-vdW-DF2 put the 7 from the gas 0.56 eV (77%) too low, the 5 splittings on the surface 0.29 eV (31%) too low and the 3 recombinations 0.28 eV (22%) too high. In rev-vdW-DF2, 29 differences between them of over 0.2 eV (0.87 on average) were 58% off, and 86% had the right sign. So rev-vdW-DF2 missed our pass mark (0.2 eV and 25%, with differences under 50% off and 85% right in sign). RPBE met it. Trends between faces are barely tested. No measured case had a halogen, a precursor or a large ligand, or was on Mo or a silicide.", "A random 162 steps were searched again on PET-MAD alone, about three times as hard and from another seed. In rev-vdW-DF2 its top was over 0.1 eV lower (about 14% of a typical barrier) in 24, and that much higher in 11. Only 10 of the lower ones were converged saddles that lead to the products, and those were at most 0.5 eV lower.", "As a test of the program alone, VASP made r²SCAN+rVV10 single points on the same structures for 1099 steps of smaller fragments without spin. Its barriers differed from our DFT code's by a mean 0.004 eV (0.6% of their mean size), and by at most 0.03."], "outcome": "The top is a saddle that was converged on DFT's forces, with a negative curvature along its mode. DFT relaxations from its two sides gave the structures before and after it. Those could stop at 0.05 eV/Å, so either may be a shelf and no true minimum.", "top_above_the_reactants_eV": {"rev-vdW-DF2": 1.25, "r²SCAN+rVV10": 1.35, "optB88-vdW": 1.26, "RPBE": 1.29, "range": "0.10 eV, 8% of their mean size (0.10 eV without RPBE)"}, "reaction_energy_eV": {"rev-vdW-DF2": 0.2, "r²SCAN+rVV10": 0.07, "optB88-vdW": 0.24, "RPBE": 0.31, "range": "0.24 eV, 117% of their mean size (0.17 eV without RPBE)", "signs": "agree"}, "rates": {"about": "By transition-state theory, at kT/h over the highest in free energy of the top and the two sides, with no tunnelling, diffusion or count of equivalent paths. Where two fragments meet, a constant is per site, and is to be multiplied by both coverages. The adsorbate's atoms vibrate harmonically on a rigid slab, with imaginary modes and those under 50 cm⁻¹ raised to that, which understates the entropy of what is loosely bound.", "°C": [200, 300, 400], "forward": {"rev-vdW-DF2_zero_point_change_to_the_top_eV": -0.2, "rev-vdW-DF2_prefactor_over_the_top_at_300_°C_per_s": "5.9e+12", "log10_rate_constant_per_s": {"rev-vdW-DF2": [1.5, 3.5, 5.0], "r²SCAN+rVV10": [0.4, 2.7, 4.2], "optB88-vdW": [1.4, 3.4, 4.9], "RPBE": [1.0, 3.1, 4.6], "range": [1.1, 0.8, 0.8], "range_without_RPBE": [1.1, 0.8, 0.8]}}, "backward": {"rev-vdW-DF2_zero_point_change_to_the_top_eV": -0.09, "rev-vdW-DF2_prefactor_over_the_top_at_300_°C_per_s": "3.1e+13", "log10_rate_constant_per_s": {"rev-vdW-DF2": [3.2, 5.1, 6.4], "r²SCAN+rVV10": [0.7, 3.0, 4.7], "optB88-vdW": [3.4, 5.3, 6.6], "RPBE": [3.9, 5.6, 6.9], "range": [3.2, 2.6, 2.2], "range_without_RPBE": [2.7, 2.3, 1.9]}}}, "in_rev-vdW-DF2": {"apart": {"CH3CHCH*": "C to 1 Co and 1 Si; C to 1 Co", "CH2CHCH*": "C to 1 Co and 1 Si; C to 1 Co; C to 1 Si", "H*": "H to 1 Co and 1 Si"}, "along_the_path": {"before": {"eV_against_the_top_on_the_structures_mesh": -0.95, "parting_C5–H7_Å": 1.1, "bonded": "C to 1 Co and 1 Si; C to 1 Co"}, "top": {"eV_against_the_top_on_the_structures_mesh": 0.0, "parting_C5–H7_Å": 1.57, "bonded": "C to 1 Co and 1 Si; H to 1 Co"}, "after": {"eV_against_the_top_on_the_structures_mesh": -0.45, "parting_C5–H7_Å": 2.92, "bonded": "C to 1 Co and 1 Si; H to 1 Co and 1 Si"}}, "at_the_top": {"bonds_to_the_slab_Å": {"C1–Si(s)": [1.86], "C1–Co(s)": [2.16], "H7–Co(s)": [1.82]}, "own_bonds_Å": {"C1–H2": 1.1, "C1–C3": 1.43, "C3–H4": 1.1, "C3–C5": 1.4, "C5–H6": 1.09, "C5–H8": 1.09}, "bader_charge_e": -0.9, "bader_charges_e": {"C1": -0.83, "H2": 0.03, "C3": -0.03, "H4": 0.03, "C5": -0.09, "H6": 0.04, "H7": -0.08, "H8": 0.04}, "work_function_eV": {"clean": 5.15, "with_it": 4.71}, "d_band_centre_of_the_bonded_atoms_when_clean_eV": -1.26, "largest_move_of_a_slab_atom_Å": 0.15, "wavenumbers_cm-1": "1124i 89 151 178 298 338 449 550 605 716 846 885 950 1006 1071 1083 1247 1270 1382 1476 2968 3002 3005 3107", "structure_Å": "C1 0.00 0.00 1.38; H2 -0.40 0.96 1.73; C3 1.04 -0.53 2.20; H4 1.61 0.21 2.78; C5 1.43 -1.87 2.33; H6 2.18 -2.12 3.08; H7 2.25 -2.28 1.06; H8 0.68 -2.64 2.12; Co(s) 0.91 0.36 -0.55; Si(s) -1.09 -0.82 0.12; Co(s) 2.74 -2.92 -0.57"}}, "run_times": ["a search for a fragment's poses with the learned potential PET-MAD (116 atoms): 626 s on 16 vCPUs (AMD EPYC).", "a search for a step's saddles with the learned potential PET-MAD (116 atoms): 1,127 s on 16 vCPUs (AMD EPYC).", "rev-vdW-DF2 search for a saddle and its ends in our DFT code, with the learned potential PET-MAD choosing the steps (116 atoms): 1,144 s on 16 vCPUs (AMD EPYC).", "rev-vdW-DF2 relaxation of a slab in our DFT code (108 atoms): 32 s on 16 vCPUs (AMD EPYC).", "rev-vdW-DF2 single point on a slab in our DFT code, with a search for lower electronic states, 3 runs (108 to 116 atoms): 19 to 359 s each on 16 vCPUs (AMD EPYC).", "r²SCAN+rVV10 single point on a slab in our DFT code, with a search for lower electronic states, 2 runs (108 to 116 atoms): 115 to 240 s each on 16 vCPUs (AMD EPYC).", "optB88-vdW single point on a slab in our DFT code, with a search for lower electronic states, 2 runs (108 to 116 atoms): 45 to 85 s each on 16 vCPUs (AMD EPYC).", "RPBE single point on a slab in our DFT code, with a search for lower electronic states, 2 runs (108 to 116 atoms): 34 to 70 s each on 16 vCPUs (AMD EPYC).", "searches for saddles and their ends with a learned potential, and not DFT (116 atoms): 17 s on one shared H100.", "rev-vdW-DF2 force constants of an adsorbate by finite differences in our DFT code, 2 runs (116 atoms): 392 to 575 s each on 16 vCPUs (AMD EPYC)."]}